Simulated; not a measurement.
{"formula": "Y2InSe", "space_group": "Cmcm", "property": "relaxed structure and formation energy", "method": {"name": "r²SCAN+rVV10", "program": "dft", "known_error": "On compounds with a large volume per atom in our tests, it missed measured formation enthalpies by 0.06 eV per atom and volumes by 1.7% on average. Its competing phases and elements may have used one too. Put on one zero, their energies agreed within 0.13 meV per atom in nine of ten, but about one magnetic run in fifty ended in another state."}, "notes": ["A learned potential took the relaxation's first steps, and DFT finished it. No distortion of lower symmetry was looked for, except any that an order of spins or orbitals brings, so the crystal may be unstable against one.", "The hull is built from a list of measured and predicted phases of these elements, in the same method. Most of those were relaxed by a learned potential and then loosely by DFT, which in a few left the potential's cell as it was.", "In our tests the cohesive energies of 22 transition metals missed by 0.4 eV per atom on average, and a compound carries its elements' errors in proportion.", "The states at the Fermi level are averaged over about 0.1 eV.", "A label such as Y1 counts that element's sites, in the structure's order.", "The formation energy is relative to hcp Y (ferromagnetic in r²SCAN+rVV10, unlike the real metal; the moments lower that metal by about 40 meV per Y atom), fcc In and trigonal Se.", "Our list of phases has no other structure of this formula, so none was compared."], "structure": {"cell": {"a": 4.31, "b": 22.81, "c": 4.187}, "sites": [["Y", "4c", 0, 0.0692, 0.25], ["Y", "4c", 0, 0.3177, 0.25], ["In", "4c", 0, 0.4559, 0.25], ["Se", "4c", 0, 0.193, 0.25]], "relaxed_in": "r²SCAN+rVV10", "before_relaxation": {"source": "a calculated one from the Alexandria database", "space_group": "Cmcm", "cell": {"a": 4.337, "b": 23.001, "c": 4.212}, "sites": [["Y", "4c", 0, 0.0698, 0.25], ["Y", "4c", 0, 0.3173, 0.25], ["In", "4c", 0, 0.4553, 0.25], ["Se", "4c", 0, 0.1931, 0.25]]}}, "values": {"formation_energy_eV_per_atom": -1.352, "energy_above_hull_meV_per_atom": 0, "cohesive_energy_eV_per_atom": 4.86, "band_gap_eV": 0.0, "states_at_fermi_level_per_eV_per_atom": 0.44, "unenhanced_sommerfeld_coefficient_mJ_per_K2_per_mol_of_atoms": 1.05, "density_g_per_cm3": 6.0, "volume_Å3_per_atom": 25.73, "magnetic_order": "none", "dimensions_of_bonding": 3, "is_polar": false, "nearest_neighbours_Å": {"Y–Se": 2.82, "In–In": 2.9}, "neighbours": {"Y1": "1 Se at 2.82 Å and 6 In (4 at 3.06 and 2 at 3.37 Å)", "Y2": "5 Se (1 at 2.84 and 4 at 3.01 Å) and 1 In at 3.15 Å", "In": "2 In at 2.90 Å and 7 Y (4 at 3.06, 1 at 3.15 and 2 at 3.37 Å)", "Se": "6 Y (1 at 2.82, 1 at 2.84 and 4 at 3.01 Å) [SeY₆ octahedron, angles 85 to 95°]"}, "shortest_distances_of_other_pairs_Å": {"Y–Y": 3.79}, "lowest_mixture_of_other_formulas": [{"formula": "Y4InSe3", "space_group": "I4/mmm", "share_of_atoms": 0.667, "formation_energy_eV_per_atom": -1.702, "structure_is_from": "Alexandria"}, {"formula": "YIn", "space_group": "P4/mmm", "share_of_atoms": 0.333, "formation_energy_eV_per_atom": -0.627, "structure_is_from": "the Materials Project"}], "energy_above_that_mixture_meV_per_atom": -8}, "notes_on_the_results": {"notes": ["Through its 1 Se, Y1 shares corners with 5 Y (Y–Se–Y 85 to 180°). Through its 5 Se, Y2 shares edges with 8 Y, and corners with 9 Y (Y–Se–Y 85 to 180°). That count leaves out In.", "The YIn in the mixture lies 8 meV per atom below a measured form, which is in space group Pm-3m (COD 1539397).", "The relaxed crystal is itself among the listed phases, one from Alexandria.", "No lower state came from starting with parallel spins."]}, "run_times": {"relaxation_and_ground_state": ["The learned potential PET-MAD, first guess at the structure, which DFT may not use (8 atoms): 13 s on 4 vCPUs (AMD EPYC).", "r²SCAN+rVV10 single point, 4 runs (8 atoms): from 6 s (168 k-points, light settings) to 15 s (60 k-points, spin-polarised) on 4 vCPUs (AMD EPYC), summing to 43 s.", "r²SCAN+rVV10 single point (8 atoms, 480 k-points): 11 s on 16 vCPUs (Intel Xeon).", "r²SCAN+rVV10 relaxation (8 atoms, 243 k-points, 6 steps): 32 s on 4 vCPUs (Intel Xeon Platinum 8488C).", "r²SCAN+rVV10 single point with band energies (8 atoms, 270 k-points, bands at 214 k-points): 9 s on 16 vCPUs (AMD EPYC).", "Together these used 11 vCPU-minutes."]}}